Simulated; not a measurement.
{"formula": "SrMgZnF6", "space_group": "P-31c", "property": "point defect", "of": {"defect": "O on F's site"}, "method": {"name": "HSE06 supercell at one k-point, with the atoms held where r²SCAN left them after a search in PBEsol, and corrected for its size", "program": "VASP 6.6.1, with our DFT code for the band gap and the permittivities, and pydefect 0.10.1 for the correction"}, "notes": ["Charges from +1 to −1 were calculated, in a supercell of 72 atoms whose images lie 10.4 Å apart. There, at one mean-value k-point, away from Γ, VASP relaxed twelve defect structures with PBEsol, and then, with r²SCAN, the best at each charge that the defect held. A relaxation stops, often at its first step in the second functional, once it is predicted to gain under 4 meV more in the first or 8 meV in the second, and that gain is counted. One that runs out of steps may have up to 50 meV left. The size correction (after Kumagai and Oba) uses a static permittivity of 6.3 to 7.4 by axis.", "Each charge's spin was chosen at a k-point that splits degenerate levels, and in PBEsol unless another came close there, so a higher one may be the true one. Only the nearest neighbours are listed, so longer bonds may be left out.", "The remaining notes are on the crystal's structure and ground state.", "The gap of a halide in r²SCAN is typically 25 to 35% too narrow, by our tests."], "caution": "Some of these results are doubtful; see the notes after them.", "structure": {"cell": {"a": 5.268, "c": 10.397}, "sites": [["Sr", "2b", 0, 0, 0], ["Mg", "2c", "1/3", "2/3", 0.25], ["Zn", "2d", "2/3", "1/3", 0.25], ["F", "12i", 0.0065, 0.3696, 0.1439]], "relaxed_in": "r²SCAN", "starting_structure": "a calculated one from the Alexandria database"}, "values": {"host_band_gap_eV": 7.86, "stable_charges": [1, 0, -1], "transition_levels": [{"charges": "+1/0", "above_valence_band_eV": 0.75, "below_conduction_band_eV": 7.11}, {"charges": "0/-1", "above_valence_band_eV": 4.02, "below_conduction_band_eV": 3.84}]}, "ground_state": {"method": "r²SCAN", "program": "our DFT code", "energy_above_hull_meV_per_atom": 17, "magnetic_order": "none"}, "notes_on_the_results": {"notes": ["VASP then ran HSE06 on three of the defect's structures and on the perfect cell, with the atoms held. Those are the states that were stable in r²SCAN or might become so, and the hybrid hasn't tested any other charge. The valence-band top is the perfect cell's highest level, moved by r²SCAN's step from its k-point to the true top, and the gap of 7.9 eV is HSE06's by our DFT code.", "As the Fermi level rises through the gap, the defect's charge goes from +1 to 0, then −1. (+1/0) lies 0.75 eV above the valence-band top and 7.11 eV below the conduction-band bottom. (0/−1) lies 4.02 eV above the valence-band top and 3.84 eV below the conduction-band bottom.", "Counting from the valence-band top, the study from r²SCAN's energies, in the same gap, has (+1/0) at 1.37 eV; (0/−1) at 3.95 eV.", "At a charge of −1, it has 1 Zn at 1.87 Å, 1 Mg at 1.96 Å and 1 Sr at 2.37 Å, where F had 1 Mg at 1.98 Å, 1 Zn at 2.03 Å and 1 Sr at 2.44 Å, and lies 0.5 Å off the site. At a charge of 0, with one unpaired electron and 96% of the atoms' spin on one O, it has 1 Zn at 1.98 Å, 1 Mg at 2.06 Å and 1 Sr at 2.53 Å, where F had 1 Mg at 1.98 Å, 1 Zn at 2.03 Å and 1 Sr at 2.44 Å. At a charge of +1, with two unpaired electrons and 73% of the atoms' spin on one O, it has 1 Zn at 1.97 Å, 1 Mg at 2.14 Å and 1 Sr at 2.68 Å, where F had 1 Mg at 1.98 Å, 1 Zn at 2.03 Å and 1 Sr at 2.44 Å.", "At a charge of +1, HSE06 leaves a force of 0.7 eV/Å, net of any in the perfect cell, on an atom, so that state might gain up to some tenths of an eV by relaxing.", "At a charge of +1 at least one starting structure didn't settle, or rearranged the whole cell, and is left out.", "In the study in r²SCAN, the last hole at a charge of +1 is bound hardly more deeply, if at all, than one that traps itself in the perfect crystal, which gains 1.64 eV with its self-interaction avoided. So it may belong or pass to the host, and that charge may not be stable. HSE06 often makes so wide a gap too narrow, by a few tenths of an eV or, in the widest, by over 2 eV, so levels may lie further from one edge or both than is given, and one just inside the true gap may be missed."], "on_the_method": {"known_error": "Only two deep acceptors' levels were checked, which were 0.06 and 0.13 eV deeper than measured."}}, "run_times": {"this_property": ["Our DFT code, r²SCAN single point (18 atoms, 48 k-points): 7 s on 4 vCPUs (Intel Xeon).", "Our DFT code, HSE06 single point with band energies (18 atoms, 32 k-points, bands at 1 k-point): 26 s on 16 vCPUs (AMD EPYC).", "Our DFT code, r²SCAN single point with band energies (18 atoms, 75 k-points, bands at 4 k-points): 9 s on 4 vCPUs (Intel Xeon).", "Our DFT code, r²SCAN DFPT Γ-point phonons, permittivity and Born charges with their ground state (18 atoms, 48 k-points, further k-points of its own for the field's response): 34 s on 16 vCPUs (AMD EPYC).", "pydefect, finite-size charge corrections, 11 runs: 2 to 3 s each on 4 vCPUs (AMD EPYC), summing to 29 s.", "Its runs, timed or not, include those on the perfect crystal, and the semilocal search for the defect's structures."]}}